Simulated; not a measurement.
{"formula": "CsPaV2O7", "space_group": "P4/mmm", "property": "refractive index and optical absorption", "method": {"name": "r²SCAN by independent particles, moved to HSE06's gap, without excitons, local fields, phonons or spin–orbit coupling", "program": "dft", "known_error": "We have no test on magnets, and in our tests on 54 other crystals with direct gaps over 1.2 eV, it missed the refractive index measured below the gap by 3% on average."}, "notes": ["HSE06 can hold up moments and open a false gap in a compound that is really a metal, as many with one d electron or a mixed valence are.", "The onsets share the error of HSE06's gap. In our tests on seven magnetic oxides of Ti or V, HSE06's gap was 0.9 to 2.2 eV wider than the measured one.", "The remaining notes are on the crystal's structure and ground state.", "Few compounds of Pa have been made, so a missing competing phase is likelier than usual.", "r²SCAN can choose the wrong magnetic order, or give one to a crystal that really has none."], "caution": "Some of these results are doubtful; see the notes after them.", "values": {"refractive_index_at_long_wavelengths": 2.25, "electronic_permittivity": 5.07, "refractive_index_at_589_nm": 2.45, "refractive_index_at_589_nm_by_polarisation": {"across c": 2.44, "along c": 2.47}, "birefringence_at_long_wavelengths": 0.077, "birefringence_at_589_nm": 0.027, "abbe_number": null, "onset_of_direct_absorption_at_1_per_μm_eV": 2.48, "onset_above_band_gap_eV": 0.28, "onset_of_direct_absorption_at_10_per_μm_eV": 2.65, "direct_absorption_at_589_nm_per_μm": 0, "efficiency_of_an_ideal_solar_cell_0.5_μm_thick_by_direct_absorption_percent": 11.6}, "structure": {"cell": {"a": 3.754, "c": 10.808}, "sites": [["Cs", "1a", 0, 0, 0], ["Pa", "1b", 0, 0, 0.5], ["V", "2h", 0.5, 0.5, 0.3053], ["O", "1d", 0.5, 0.5, 0.5], ["O", "2h", 0.5, 0.5, 0.1535], ["O", "4i", 0, 0.5, 0.3558]], "relaxed_in": "r²SCAN", "starting_structure": "a calculated one from the Alexandria database"}, "ground_state": {"method": "r²SCAN", "program": "dft", "energy_above_hull_meV_per_atom": 89, "magnetic_order": "antiferromagnetic"}, "notes_on_the_results": {"notes": ["Every transition is moved up by 1.73 eV, which makes the least direct gap 2.20 eV, as in HSE06. That is also its band gap, to within 0.02 eV.", "The transition across r²SCAN's least direct gap is forbidden or nearly so: its Kane energy 2|p|²/m is under 0.01 eV. The first transition at that point whose mean Kane energy is 1 eV or more lies 2.30 eV higher.", "Some polarisation reaches 1 per μm at 2.47 eV, and at 2.58 eV all of them do, a spread of 0.11 eV. By axis, it is first reached at 2.47 eV across c and 2.58 eV along c.", "Up to 9 eV, the mean ε₂, smoothed by 0.1 eV, has 5 peaks, of which the lowest in energy and the most prominent are 4.0 at 2.8 eV, 3.1 at 4.7 eV, 3.2 at 5.3 eV and 6.6 at 8.1 eV.", "The mean index rises by 0.4148 from 656 to 486 nm, for an Abbe number of 3.5, which doesn't count, since the crystal absorbs at or near those wavelengths.", "Sunlight (AM1.5G) offers 10.7 mA/cm² above the band gap of 2.19 eV, of which a film 500 nm thick on a mirror, with no reflection at its front, absorbs 6.7. With only the radiative loss of a perfect absorber with that gap, a film's efficiency would be 11.6%. That is as uncertain as the absorption near the edge.", "The shift exceeds the gap that it corrects, so the strength of the absorption near the edge is uncertain. Where that absorption is strong, the index is uncertain too, even at long wavelengths. In a magnet one shift for all transitions is crude, and those within an ion's own shell, which colour many such crystals, are missing. If p, d or f levels of Pa form a band edge, spin–orbit coupling mixes them, which can brighten a weak or forbidden transition, though not one that parity forbids, and can shrink the spread between polarisations. r²SCAN misplaces the f levels of Pa, so the transitions from or to them are unreliable.", "Spin–orbit coupling, which is left out, narrows the band gap by an estimated 0.10 eV, and may move the onsets by as much. The absorption at 589 nm could then be much stronger.", "The remaining notes are on the crystal's structure and ground state.", "Without a U, the gap in r²SCAN of a compound with moments on an open d shell can be several times too narrow."]}, "run_times": {"this_property": ["HSE06 single point with band energies (22 atoms, 25 k-points, bands at 5 k-points, spin-polarised): 4.0 min on 16 vCPUs (Intel Xeon).", "r²SCAN single point with independent-particle optics, 2 runs (22 atoms, 147 k-points, spin-polarised): 30 s (1 k-point for the optics, 70 empty bands) and 10 min (110 empty bands, k·p interpolation between the k-points) on 16 vCPUs (Intel Xeon).", "Together these used 3.9 vCPU-hours."]}}